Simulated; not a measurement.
{"formula": "Sr3CrTi2O9", "space_group": "C2/m", "property": "band gap and magnetic moments under pressure", "method": {"name": "r²SCAN+U (U = 1 eV on Cr and 1.4 eV on Ti), from cells of slightly less and more volume with the shape and atoms relaxed, at 0 K", "program": "dft", "known_error": "In our tests of r²SCAN on nine mostly stiff crystals without moments, the gap's dE/d ln V was on average 1.0 eV from the measured one and its dE/dP 7 meV per GPa, though a soft crystal's error per GPa can be many times that, and those tests say nothing of a magnet's slopes."}, "notes": ["The remaining notes are on the crystal's structure and ground state.", "r²SCAN+U can choose the wrong magnetic order, or give one to a crystal that really has none.", "With a U, an order of the d orbitals can distort a crystal far more than it really does."], "caution": "Some of these results are doubtful; see the notes after them.", "structure": {"cell": {"a": 9.539, "b": 5.468, "c": 6.722, "beta": 90.55}, "sites": [["Sr", "2a", 0, 0, 0], ["Sr", "4i", 0.3333, 0, 0.665], ["Cr", "2c", 0, 0, 0.5], ["Ti", "4i", 0.3323, 0, 0.1692], ["O", "2b", 0, 0.5, 0], ["O", "4e", 0.25, 0.25, 0], ["O", "4i", 0.1693, 0, 0.3355], ["O", "8j", 0.0796, 0.2449, 0.6638]], "relaxed_in": "r²SCAN+U (U = 1 eV on Cr and 1.4 eV on Ti)", "starting_structure": "a calculated one from the Alexandria database"}, "values": {"gap_slope_with_pressure_meV_per_GPa": -2.7, "gap_slope_with_log_volume_eV": 0.5, "least_direct_gap_slope_with_log_volume_eV": 0.5, "log_moment_slope_with_log_volume": 0.54, "hydrostatic_bulk_modulus_GPa": 188}, "ground_state": {"method": "r²SCAN+U", "program": "dft", "energy_above_hull_meV_per_atom": 10, "band_gap_eV": 0.46, "magnetic_order": "antiferromagnetic"}, "notes_on_the_results": {"notes": ["With 2% less and more volume (steps of 0.02 in ln V), and the shape and atoms relaxed, in the same magnetic order, the pressure changes by +3.92 and −3.58 GPa, which is a bulk modulus of 188 GPa. Each 1% of volume changes a by 0.34%, b by 0.32% and c by 0.33%, and the angles too.", "The r²SCAN+U gap changes by −11 meV when squeezed and by +9 meV when stretched, so dE/d ln V is 0.50 eV and dE/dP is −2.7 meV per GPa.", "The gap stays direct, so the least direct gap has nearly the same slope.", "The integral of the spin density's size, which is 0.16 μB per atom, changes by −1.04% when squeezed and by +1.10% when stretched, so d ln m/d ln V is 0.54.", "A slope of under 1 eV in the volume is within the method's error, so even its sign is unsure.", "The remaining notes are on the crystal's structure and ground state.", "The crystal's relaxation began in space group P-3m1 with 15 atoms in the primitive cell, and didn't keep that symmetry.", "In our tests on oxides of tetravalent or pentavalent Cr, so narrow a gap in r²SCAN with a U was typically a quarter of HSE06's. So it may be several times too narrow, though the only one that we could set against measurement was too wide."]}, "run_times": {"this_property": ["r²SCAN+U relaxation in a fixed cell, 9 runs (30 atoms, 120 k-points, spin-polarised): from 79 s (1 step) to 3.6 min (5 steps) on 16 vCPUs (AMD EPYC), summing to 23 min.", "r²SCAN+U single point with band energies, 3 runs (30 atoms, 120 k-points, spin-polarised): from 64 s to 96 s (both of those: bands at 36 k-points) on 16 vCPUs (AMD EPYC), summing to 4.1 min.", "Together these used 7.2 vCPU-hours."]}}